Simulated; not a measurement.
{"formula": "RhGa3", "space_group": "P4_2/mnm", "property": "relaxed structure and ground state", "method": {"name": "BEEF-vdW", "program": "VASP 6.6.1", "in_general": "The crystal is relaxed with density functional theory in VASP, a plane-wave PAW code, using BEEF-vdW, a nonlocal van der Waals functional that was trained on molecules, solids and surfaces, with spin. DFT starts from a learned potential's guess (PET-MAD or PET-OMat) where that lies near the starting structure, and from the starting structure too where the guess goes far. A few collinear magnetic orders are tried wherever a moment survives, and the relaxation keeps the starting symmetry unless such an order lowers it. All this is at 0 K, for perfectly ordered crystals, without zero-point energy, spin–orbit coupling or a Hubbard U. VASP gives the energies, forces and stresses, and our own optimiser moves the atoms and the cell, with the stress corrected for the finite cutoff."}, "structure": {"cell": {"a": 6.605, "c": 6.735}, "sites": [["Rh", "4f", 0.1603, 0.1603, 0], ["Ga", "4c", 0, 0.5, 0], ["Ga", "8j", 0.3547, 0.3547, 0.2523]], "relaxed_in": "BEEF-vdW", "starting_structure": "a calculated one from the Materials Project", "before_relaxation": {"space_group": "P4_2/mnm", "cell": {"a": 6.484, "c": 6.594}, "sites": [["Rh", "4f", 0.1601, 0.1601, 0], ["Ga", "4c", 0, 0.5, 0], ["Ga", "8j", 0.3571, 0.3571, 0.2493]]}}, "values": {"volume_Å3_per_atom": 18.36, "density_g_per_cm3": 7.05, "formation_energy_eV_per_atom": -0.382, "band_gap_eV": 0.0, "magnetic_order": "none"}, "notes_on_the_results": {"notes": ["Relaxed RhGa₃: space group P4_2/mnm, 16 atoms in the primitive cell, 18.36 Å³ per atom, 7.05 g/cm³", "Neighbours: Rh has 8 Ga (2 at 2.48, 2 at 2.49 and 4 at 2.62 Å) and 1 Rh at 2.99 Å. Ga1 has 2 Rh at 2.48 Å (180° apart) and 8 Ga (4 at 3.03 and 4 at 3.05 Å). Ga2 has 3 Rh (1 at 2.49 and 2 at 2.62 Å) and 5 Ga (1 at 2.72, 2 at 3.03 and 2 at 3.05 Å).", "Formation energy: −0.382 eV per atom, from fcc Rh (space group Fm-3m) and α-Ga (space group Cmce).", "Magnetism: no moments survive from a start with parallel spins.", "Band gap (BEEF-vdW): none, as the valence and conduction bands overlap, by at least 0.60 eV. The density of states at the Fermi level, averaged over about 0.1 eV, is 0.22 per eV per atom."]}, "run_times": {"this_calculation": ["VASP, BEEF-vdW single point, 2 runs (16 atoms): 52 s (3×3×3 k-mesh, spin-polarised, light settings) and 98 s (150 k-points) on 32 vCPUs (Intel Xeon).", "The learned potential PET-OMat, finite-difference Hessian to precondition DFT's relaxation (16 atoms): 19 s on 4 vCPUs (Intel Xeon).", "VASP, BEEF-vdW relaxation (16 atoms, 5×5×5 k-mesh, 6 steps): 4.8 min on 32 vCPUs (Intel Xeon).", "VASP, BEEF-vdW single point with band energies (16 atoms, 150 k-points, bands at 233 k-points): 6.9 min on 32 vCPUs (Intel Xeon).", "Together these used 7.6 vCPU-hours."]}}